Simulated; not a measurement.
{"formula": "TiPt3", "space_group": "Pm-3m", "property": "vacancy", "of": {"defect": "Ti vacancy", "charge": 0}, "method": {"name": "r²SCAN supercell, relaxed in a fixed cell", "program": "dft", "known_error": "In 25 pure metals the vacancy's energy was 0.3 eV from the measured one on average and up to 1.1 eV off; no alloy or metallic compound was checked, and of magnetic compounds only two oxides, whose O vacancies were 0.3 and 0.9 eV too high."}, "notes": ["It is in a supercell of 48 atoms that repeats every 9.6 Å.", "In the compound the chemical potential of Ti is at most its element's, and wherever it is lower, the vacancy costs less by as much.", "The values leave out spin–orbit coupling."], "caution": "Some of these results are doubtful; see the notes after them.", "values": {"formation_energy_with_its_atom_put_in_its_element_eV": 2.66, "the_same_with_no_atom_moved_eV": 2.73, "element_as": "ω-Ti (space group P6/mmm, lower in r²SCAN than its usual form)", "change_of_net_moment_muB": 0.0}, "structure": {"cell": {"a": 3.921}, "sites": [["Ti", "1a", 0, 0, 0], ["Pt", "3c", 0, 0.5, 0.5]], "relaxed_in": "r²SCAN", "starting_structure": "a measured one from the Crystallography Open Database"}, "ground_state": {"method": "r²SCAN", "program": "dft", "energy_above_hull_meV_per_atom": 0, "magnetic_order": "none"}, "notes_on_the_results": {"notes": ["Relaxing moves the nearest atoms: 12 Pt by 0.01 Å outwards on average.", "The defect shifts the Fermi level of so small a cell, so the energy can lie 0.5 eV above a lone defect's.", "A learned potential (PET-OMat) gave DFT its first guess, and found no other low minimum by pushing the atoms around this vacancy."]}, "run_times": {"this_property": ["The learned potential PET-OMat, relaxations of a supercell with a vacancy (47 atoms, 1 defect position): 23 s on 16 vCPUs (AMD EPYC).", "r²SCAN relaxation in a fixed cell, 2 runs (3×3×3 k-mesh, 4 steps): 77 s (48 atoms) and 2.0 min (47 atoms) on 16 vCPUs (AMD EPYC).", "r²SCAN single point, 4 runs (47 atoms): from 30 s (3×3×3 k-mesh) to 2.7 min (6×6×6 k-mesh) on 16 vCPUs (AMD EPYC), summing to 6.5 min.", "r²SCAN single point, 2 runs (4 atoms): 8 s (324 k-points) and 42 s (2,592 k-points) on 4 vCPUs (Intel Xeon).", "Together these used 2.8 vCPU-hours.", "Its runs, timed or not, include those on the perfect crystal, but not any shared ones behind its element's energy."]}}